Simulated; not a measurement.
{"formula": "Sr2SnO4", "space_group": "Cmce", "property": "infrared spectrum", "method": {"name": "r²SCAN, from the harmonic vibrations at Γ and the Born charges", "program": "dft", "known_error": "In our tests of r²SCAN on 200 measured infrared and Raman lines of 41 crystals, half of the frequencies were within 1.6% and nine in ten within 7%, soft ones worst, but no intensity was compared with a measurement."}, "notes": ["By symmetry, the optical modes are 5Ag + 4B1g + 3B2g + 6B3g, seen in Raman spectra alone; 7B1u + 6B2u + 4B3u, seen in infrared spectra alone; and 4Au, seen in neither.", "The lines are at their harmonic, transverse frequencies. Stability away from Γ wasn't calculated. Only some are described one by one, mostly the strongest. Intensities are areas, averaged over directions and for a mole of the formula as it's written. A relative one has the largest as 100, and is null where symmetry forbids the line. Brackets give the direction of the field that is absorbed. Only the main shares of the kinetic energy are given. A line with no motion named may still stretch bonds.", "The values leave out spin–orbit coupling.", "The remaining notes are on the crystal's structure and ground state.", "The gap in r²SCAN is typically 20 to 30% too narrow, by our tests."], "caution": "Some of these results are doubtful; see the notes after them.", "structure": {"cell": {"a": 5.718, "b": 12.535, "c": 5.807}, "sites": [["Sr", "8f", 0, 0.1469, 0.4873], ["Sn", "4a", 0, 0, 0], ["O", "8e", 0.25, 0.4833, 0.25], ["O", "8f", 0, 0.1628, 0.0468]], "relaxed_in": "r²SCAN", "starting_structure": "a calculated one from the Materials Project"}, "values": {"infrared_active_lines": 17, "strongest_line_cm-1": 276, "its_intensity_km_per_mol": 835, "total_intensity_km_per_mol": 4673, "highest_polar_longitudinal_frequency_cm-1": 742, "lines": [{"frequency_cm-1": 19, "symmetry": "B1g", "relative_intensity": null, "raman_active": true, "kinetic_energy": "O 64%, Sr 36%"}, {"frequency_cm-1": 101, "symmetry": "B3u (∥ a)", "relative_intensity": 49, "raman_active": false, "kinetic_energy": "Sr 43%, O 41%, Sn 16%"}, {"frequency_cm-1": 183, "symmetry": "B2u (∥ b)", "relative_intensity": 26, "raman_active": false, "kinetic_energy": "Sr 52%, Sn 31%, O 16%"}, {"frequency_cm-1": 260, "symmetry": "B3u (∥ a)", "relative_intensity": 72, "raman_active": false, "kinetic_energy": "O 76%, Sn 24%"}, {"frequency_cm-1": 276, "symmetry": "B1u (∥ c)", "relative_intensity": 100, "raman_active": false, "kinetic_energy": "O 77%, Sn 23%"}, {"frequency_cm-1": 346, "symmetry": "B2u (∥ b)", "relative_intensity": 68, "raman_active": false, "kinetic_energy": "O 62%, Sn 38%"}, {"frequency_cm-1": 550, "symmetry": "B2u (∥ b)", "relative_intensity": 80, "raman_active": false, "kinetic_energy": "O 94%", "motion": "stretches Sn–O"}, {"frequency_cm-1": 664, "symmetry": "B3u (∥ a)", "relative_intensity": 58, "raman_active": false, "kinetic_energy": "O 95%", "motion": "stretches Sn–O"}, {"frequency_cm-1": 678, "symmetry": "B1u (∥ c)", "relative_intensity": 56, "raman_active": false, "kinetic_energy": "O 95%", "motion": "stretches Sn–O"}, {"frequency_cm-1": 767, "symmetry": "B3g", "relative_intensity": null, "raman_active": true, "kinetic_energy": "O 100%", "motion": "stretches Sn–O"}], "all_absorbing_lines_cm-1": [101, 126, 138, 151, 183, 202, 215, 252, 257, 260, 276, 346, 362, 548, 550, 664, 678], "their_relative_intensities": [49, 1, 2, 19, 26, 5, 1, 5, 15, 72, 100, 68, 2, 0, 80, 58, 56]}, "ground_state": {"method": "r²SCAN", "program": "dft", "energy_above_hull_meV_per_atom": 0, "magnetic_order": "none"}, "notes_on_the_results": {"notes": ["The Born charges, as means over directions and each element's atoms, are 2.44 for Sr, 4.06 for Sn and −2.23 for O.", "The lowest vibration at Γ, at 19 cm⁻¹, is too near zero to tell whether the crystal would distort."]}, "run_times": {"this_property": ["r²SCAN DFPT Γ-point phonons, permittivity and Born charges with their ground state (14 atoms, 48 k-points, 128-point k-mesh for the field's response in a reduced basis): 3.3 min on 16 vCPUs (AMD EPYC)."]}}